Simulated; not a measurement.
{"formula": "Fe3B7O13I", "space_group": "R3c", "property": "electric field gradients and quadrupole couplings", "method": {"name": "r²SCAN+U (U = 2.5 eV on Fe)", "program": "dft", "known_error": "In our tests on 74 crystals, none a known magnet or with a U, 83 quadrupole couplings lay typically 10% from the measured ones, but small ones can be far off, and in four salts with nearly degenerate d orbitals Fe's Mössbauer splittings were mostly 1.6 to 3 times too large."}, "notes": ["The gradients are for atoms at rest. Vzz is the tensor's principal value of largest size. A coupling is the size of eQVzz/h, for the isotope's tabulated quadrupole moment Q (Stone, IAEA, INDC(NDS)-0833, 2021). A site's number counts its element's sites in the structure's order.", "Spin–orbit coupling is left out, which can move the gradients at and beside I. In our tests it moved some heavy elements' by next to nothing, and Bi's in Bi₂Se₃ by over half.", "The gradients are those of the magnetic state, whose order, uneven filling of the orbitals or slight distortion can give a site a gradient or an asymmetry that the structure's symmetry forbids. Where it makes a site's atoms differ, the largest is given. An NQR line leaves out the hyperfine field of that order, which would split it.", "The remaining notes are on the crystal's structure and ground state.", "In our tests on oxides, the gap in r²SCAN with a U missed measured ones by 0.5 eV on average, and was about as often too wide as too narrow.", "r²SCAN+U can choose the wrong magnetic order, or give one to a crystal that really has none."], "caution": "Some of these results are doubtful; see the notes after them.", "structure": {"cell": {"a": 8.674, "c": 21.238}, "sites": [["Fe", "18b", 0.0216, 0.5107, 0], ["B", "6a", 0, 0, 0.1021], ["B", "18b", 0.0038, 0.5007, 0.2515], ["B", "18b", 0.0995, 0.2022, 0.4738], ["O", "6a", 0, 0, 0.4901], ["O", "18b", 0.0018, 0.1593, 0.6061], ["O", "18b", 0.0224, 0.2217, 0.9152], ["O", "18b", 0.0294, 0.4442, 0.6904], ["O", "18b", 0.0767, 0.379, 0.1316], ["I", "6a", 0, 0, 0.2568]], "relaxed_in": "r²SCAN+U (U = 2.5 eV on Fe)", "starting_structure": "a calculated one from the Materials Project"}, "values": {"sites": {"Fe": {"Vzz_1e21_V_per_m2": 15.2, "asymmetry": 0.7}, "B1": {"Vzz_1e21_V_per_m2": 2.66, "asymmetry": 0.0, "isotope": "11B", "quadrupole_coupling_size_MHz": 2.62, "highest_NQR_line_MHz": 1.31}, "B2": {"Vzz_1e21_V_per_m2": 0.5, "asymmetry": 0.77, "isotope": "11B", "quadrupole_coupling_size_MHz": 0.493, "highest_NQR_line_MHz": 0.27}, "B3": {"Vzz_1e21_V_per_m2": 0.65, "asymmetry": 0.41, "isotope": "11B", "quadrupole_coupling_size_MHz": 0.639, "highest_NQR_line_MHz": 0.328}, "O1": {"Vzz_1e21_V_per_m2": -10.2, "asymmetry": 0.0, "isotope": "17O", "quadrupole_coupling_size_MHz": 6.32, "highest_NQR_line_MHz": 1.89}, "O2": {"Vzz_1e21_V_per_m2": -8.16, "asymmetry": 0.8, "isotope": "17O", "quadrupole_coupling_size_MHz": 5.05, "highest_NQR_line_MHz": 1.38}, "O3": {"Vzz_1e21_V_per_m2": -9.6, "asymmetry": 0.53, "isotope": "17O", "quadrupole_coupling_size_MHz": 5.95, "highest_NQR_line_MHz": 1.7}, "O4": {"Vzz_1e21_V_per_m2": -9.99, "asymmetry": 0.77, "isotope": "17O", "quadrupole_coupling_size_MHz": 6.18, "highest_NQR_line_MHz": 1.7}, "O5": {"Vzz_1e21_V_per_m2": -9.91, "asymmetry": 0.69, "isotope": "17O", "quadrupole_coupling_size_MHz": 6.13, "highest_NQR_line_MHz": 1.71}, "I": {"Vzz_1e21_V_per_m2": 3.25, "asymmetry": 0.22, "Vzz_axis": "along c", "isotope": "127I", "quadrupole_coupling_size_MHz": 54.0, "highest_NQR_line_MHz": 16.0}}}, "ground_state": {"method": "r²SCAN+U", "program": "dft", "energy_above_hull_meV_per_atom": 0, "magnetic_order": "antiferromagnetic"}, "notes_on_the_results": {"notes": ["By Löwdin's projections, I's p orbital along the axis of Vzz holds 1.83 electrons, and the two across it 1.84 each on average. These counts move charge from anions to cations, so they compare only between sites with like neighbours, and to about 0.03 electron. In our tests an imbalance of under 0.2 electron followed the gradient poorly.", "Where the asymmetry is near 1, Vzz's sign and axis say little.", "The remaining notes are on the crystal's structure and ground state.", "The electrons with a U may settle in several states, and this is the lowest that a search found in this cell."]}, "run_times": {"this_property": ["r²SCAN+U single point with electric field gradients (48 atoms, 108 k-points, spin-polarised): 5.4 min on 16 vCPUs (AMD EPYC).", "r²SCAN+U single point (48 atoms, 108 k-points, spin-polarised): 5.7 min on 16 vCPUs (AMD EPYC).", "Together these used 3.0 vCPU-hours."]}}